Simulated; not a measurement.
{"formula": "Sr2CuO3", "space_group": "Immm", "property": "pair of antisites", "of": {"defect": "Cu and Sr on each other's sites", "charge": 0}, "method": {"name": "r²SCAN supercell, relaxed in a fixed cell", "program": "dft", "known_error": "It wasn't checked against measurement; in seven tests a larger cell changed it by up to 0.34 eV, and may change it by more where the two atoms aren't neighbours or leave their sites."}, "notes": ["Those differ slightly, which adds to the error of any difference between the runs, and can by itself fail a check.", "Only the neutral defect was calculated, though in a crystal with a gap a charged one may cost less.", "The remaining notes are on the crystal's structure and ground state.", "r²SCAN can choose the wrong magnetic order, or give one to a crystal that really has none."], "caution": "The crystal's structure or ground state is in some doubt; see the notes after the results.", "values": {"energy_to_exchange_two_nearby_atoms_eV": null}, "structure": {"cell": {"a": 3.51, "b": 3.915, "c": 12.64}, "sites": [["Sr", "4i", 0, 0, 0.3528], ["Cu", "2a", 0, 0, 0], ["O", "2d", 0.5, 0, 0.5], ["O", "4i", 0, 0, 0.1544]], "relaxed_in": "r²SCAN", "starting_structure": "a measured one from the Crystallography Open Database"}, "ground_state": {"method": "r²SCAN", "program": "dft", "energy_above_hull_meV_per_atom": 0, "magnetic_order": "antiferromagnetic"}, "notes_on_the_results": {"notes": ["Its energy isn't settled. It changes the moments of atoms over 5.1 Å away by up to 0.7 μB, so the supercell has left the crystal's magnetic state. In a supercell of 72 atoms that repeats every 10.5 Å, the calculation gave 4.01 eV for the exchange of Cu–Sr (3.22 Å). A lone swap's energy in this crystal may be very different, so nothing here counts as a value. A learned potential (PET-OMat) gave DFT its first guess.", "The remaining notes are on the crystal's structure and ground state.", "Without a U, the gap in r²SCAN of a compound with moments on an open d shell can be several times too narrow."]}, "run_times": {"this_property": ["The learned potential PET-OMat, relaxations of a supercell with an antisite pair (72 atoms, 1 defect position): 74 s on 16 vCPUs (AMD EPYC).", "r²SCAN relaxation in a fixed cell, with its SCF unconverged (72 atoms, 9 k-points, spin-polarised, 3 steps): 19 min on 16 vCPUs (AMD EPYC).", "r²SCAN relaxation in a fixed cell (72 atoms, 9 k-points, spin-polarised, 11 steps): 50 min on 32 vCPUs (AMD EPYC).", "r²SCAN single point, 3 runs (72 atoms, spin-polarised): from 66 s (9 k-points) to 2.0 min (18 k-points) on 16 vCPUs, summing to 5.0 min.", "r²SCAN single point, 2 runs (12 atoms, spin-polarised): 22 s (108 k-points) and 25 s (54 k-points) on 4 vCPUs (AMD EPYC).", "r²SCAN relaxation in a fixed cell (72 atoms, 9 k-points, spin-polarised, 4 steps): 67 s on 16 vCPUs (AMD EPYC).", "Together these used 34 vCPU-hours.", "Its runs, timed or not, include those on the perfect crystal."]}}